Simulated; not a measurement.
{"formula": "Ga2AlTe3", "space_group": "C2/m", "property": "band gap", "method": {"name": "HSE06, without phonons or spin–orbit coupling, but for the values that name the coupling", "program": "dft", "known_error": "In our tests on 150 semiconductors to which it gave 1 to 4 eV, HSE06 missed the measured gap by 0.3 eV on average, and was up to about 1 eV too narrow in ionic ones."}, "notes": ["HSE06's band edges were sought on its k-mesh, at points where the ground state's bands lie at or near their edges, and where its own levels pointed to a narrower gap. So a place that symmetry doesn't fix is usually taken from those bands, and is only rough.", "The change that spin–orbit coupling makes to the gap is from HSE06 made self-consistent with it.", "In our tests on 16 gaps under 4 eV, HSE06 with the coupling was 0.2 eV narrower than measured on average, and it can be 1 eV narrower in an ionic crystal.", "Coordinates of k are in the reciprocal axes of the conventional cell."], "structure": {"cell": {"a": 17.776, "b": 4.091, "c": 10.638, "beta": 106.62}, "sites": [["Ga", "4i", 0.0625, 0, 0.0847], ["Ga", "4i", 0.3576, 0, 0.5861], ["Al", "4i", 0.2568, 0, 0.7044], ["Te", "4i", 0.0433, 0, 0.3246], ["Te", "4i", 0.342, 0, 0.3282], ["Te", "4i", 0.3471, 0, 0.9498]], "relaxed_in": "r²SCAN+rVV10", "starting_structure": "a calculated one, made by putting other elements into a structure from the Materials Project or the Crystallography Open Database and relaxing it with the learned potential PET-OMat"}, "values": {"band_gap_eV": 1.91, "gap_type": "indirect", "valence_top_at": "zone-boundary point k = (1, 0, −0.5)", "conduction_bottom_at": "near k = (0.67, 0, 0.23)", "least_direct_gap_eV": 1.97, "least_direct_gap_at": "near k = (0.72, 0, 0.18)", "band_gap_with_spin_orbit_eV": 1.85, "least_direct_gap_with_spin_orbit_eV": 1.9}, "ground_state": {"method": "r²SCAN+rVV10", "program": "dft", "energy_above_hull_meV_per_atom": 0, "band_gap_eV": 1.54, "band_gap_with_spin_orbit_eV": 1.49, "magnetic_order": "none"}, "notes_on_the_results": {"notes": ["At their nearest, the two edges' k-points lie 0.23 Å⁻¹ apart."]}, "run_times": {"this_property": ["HSE06 single point with band energies, 2 runs (12 atoms): 21 s (15 k-points, bands at 3 k-points) and 40 s (36 k-points, bands at 7 k-points) on 16 vCPUs (AMD EPYC).", "HSE06+SOC single point with band energies (12 atoms, 15 k-points, bands at 3 k-points): 78 s on 32 vCPUs (AMD EPYC).", "Together these used 58 vCPU-minutes."]}}